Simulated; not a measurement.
{"formula": "TbPtAl", "space_group": "Pnma", "property": "plasma frequency and Fermi velocity", "method": {"name": "r²SCAN", "program": "Our DFT code and BoltzTraP2 26.3.1", "known_error": "In our tests on 28 metals, its plasma frequencies missed the measured ones by 13% in the median and were mostly too high, most of all in the magnets Fe and FeSn, at 1.7 and 2.6 times the measured."}, "notes": ["BoltzTraP2 interpolated the bands from 1001 irreducible k-points. The sums over the Fermi surface are at 300 K, without spin–orbit coupling. The plasma frequency is Drude's, unscreened. All electrons are taken to have one mean free path λ, which isn't calculated. Correlations that make electrons heavier are left out.", "The remaining notes are on the crystal's structure and ground state.", "Tb is calculated as trivalent, with its 4f electrons held in the core, so their moment and levels are left out. Its PAW file is pslibrary's, regenerated with an added f projector that was set by agreement with VASP.", "The ground state's values with spin–orbit coupling are our DFT code's without it, plus the changes that VASP finds in r²SCAN, since our DFT code can't add it with our PAW files that hold 4f electrons in the core."], "caution": "The crystal's structure or ground state is in some doubt; see the notes after the results.", "structure": {"cell": {"a": 6.913, "b": 4.421, "c": 7.718}, "sites": [["Tb", "4c", 0.03, 0.25, 0.181], ["Pt", "4c", 0.274, 0.25, 0.8836], ["Al", "4c", 0.1435, 0.25, 0.5643]], "relaxed_in": "r²SCAN", "starting_structure": "a calculated one from the Materials Project"}, "values": {"plasma_frequency_eV": 3.5, "rms_fermi_velocity_1e5_m_per_s": 4.43, "resistivity_times_mean_free_path_1e-16_ohm_m2": 20.0, "lowest_plasma_frequency_eV": 2.79, "highest_plasma_frequency_eV": 3.84, "resistivity_times_mean_free_path_along_best_axis_1e-16_ohm_m2": 17.3, "resistivity_times_mean_free_path_along_worst_axis_1e-16_ohm_m2": 25.6}, "ground_state": {"method": "r²SCAN", "program": "our DFT code", "energy_above_hull_meV_per_atom": 0, "magnetic_order_without_4f_moments": "none"}, "notes_on_the_results": {"notes": ["The plasma frequency is 3.84 eV along b, 3.77 along a and 2.79 along c, with a root mean square of 3.50. On their own k-mesh, these sums have 0.47 states per eV and atom at the Fermi level.", "The resistivity times λ is 17.3 × 10⁻¹⁶ Ω m² along b, 18.7 along a and 25.6 along c, with a harmonic mean of 20.0.", "The remaining notes are on the crystal's structure and ground state.", "Learned potentials relaxed some other structures of this formula and put them higher, and DFT didn't calculate them, so one may still be lower."]}, "run_times": {"this_property": ["Our DFT code, r²SCAN single point with band energies, 7 runs (12 atoms, 180 k-points): from 8 s (bands at 69 k-points) to 33 s (bands at 1,001 k-points) on 16 vCPUs (AMD EPYC), summing to 2.0 min.", "BoltzTraP2, band interpolation and Boltzmann transport, 4 runs (12 atoms, 8 bands): from 5 s (69 irreducible k-points) to 13 s (1,001 irreducible k-points) on 4 vCPUs (AMD EPYC), summing to 29 s.", "Together these used 34 vCPU-minutes."]}}